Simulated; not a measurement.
{"formula": "Mg2Rh5AlB2", "space_group": "P4/mbm", "property": "Bader charges", "method": {"name": "r²SCAN, with Bader's analysis of the density", "program": "our DFT code", "known_error": "In our tests on over 100 crystals, our DFT code's and VASP's mean charges of an element differed by 0.01 e in the median, and by about 0.3 e at most, in perchlorates, where our DFT code's match a calculation with all the electrons."}, "notes": ["Sites are numbered by element in the order of the structure's list, and are given only where an element's atoms differ by 0.05 e or more.", "A Bader charge is not an oxidation state: in a salt it's usually smaller, and in an alloy it also counts how the atoms share the space.", "Our own script averages the atoms' charges, and gives any maximum of the density on a bond between two like atoms of a non-metal or metalloid to those atoms.", "Electrons between the atoms, as in an electride, count as an atom's unless the density has a maximum there."], "structure": {"cell": {"a": 9.324, "c": 2.907}, "sites": [["Mg", "4g", 0.1762, 0.6762, 0], ["Rh", "2c", 0, 0.5, 0.5], ["Rh", "8j", 0.0708, 0.2149, 0.5], ["Al", "2a", 0, 0, 0], ["B", "4g", 0.3739, 0.8739, 0]], "relaxed_in": "r²SCAN", "starting_structure": "a calculated one from the Materials Cloud three-dimensional crystals database, as copied in the data set Massive Atomic Diversity"}, "values": {"mean_charges_e": {"Mg": 1.64, "Rh": -1.03, "Al": 1.91, "B": -0.02}, "charges_of_unlike_sites_e": {"Rh1": -0.69, "Rh2": -1.11}, "mean_basin_volumes_Å3": {"Mg": 5.3, "Rh": 19.1, "Al": 5.8, "B": 7.3}}, "ground_state": {"method": "r²SCAN", "program": "our DFT code", "energy_above_hull_meV_per_atom": 0, "magnetic_order": "none"}, "run_times": {"this_property": ["Our DFT code, r²SCAN single point with Bader charges (20 atoms, 352 k-points): 17 s on 16 vCPUs (AMD EPYC)."]}}